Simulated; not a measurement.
{"series": "Ions by the loss of H from SiH₄₋ₙBrₙ, in the gas", "what_changes": "the number of H ligands that Br replaces, n", "about": "These values are gathered from the members' own records, and the series may have further members that aren't given here. A pair of members is compared in the methods that have both. The methods disagree on it if two put it in opposite orders, each by more than any stated margin, and it's otherwise too close to tell if one is within that margin. Signs are counted likewise. A percentage is null where the mean size is within the margin. Agreement between methods doesn't show that they're right.", "quantities": [{"quantity": "the threshold at 0 K of dissociative attachment, with the electron on what is lost, in eV", "methods_and_checks": ["A threshold is the least energy that an electron has to bring for the parts at rest, with no barrier or resonance calculated, and a negative one means that the step gives out energy. Single points in PySCF, in a triple-zeta basis with diffuse functions (quadruple zeta for CCSD(T)), on ωB97X-D3(BJ) structures, with a shared spin–orbit shift and, unless the value is vertical, zero-point energy. A member may never have been made. Each ion has the lowest form that any start reached. Other isomers weren't searched for, and may lie lower. Thresholds of attachment aren't checked against measurements."], "members": [{"member": "e⁻ + SiH4 → SiH3 + H⁻", "ωB97M-V": 3.16, "PBE0-D3(BJ)": 3.12, "r²SCAN-D4": 3.03, "B2GP-PLYP-D3(BJ)": 3.31, "CCSD(T)": 3.17}, {"member": "e⁻ + SiH3Br → SiH2Br + H⁻", "ωB97M-V": 3.11, "PBE0-D3(BJ)": 3.07, "r²SCAN-D4": 2.98, "B2GP-PLYP-D3(BJ)": 3.26, "CCSD(T)": 3.15}, {"member": "e⁻ + SiH2Br2 → SiHBr2 + H⁻", "ωB97M-V": 3.05, "PBE0-D3(BJ)": 3.0, "r²SCAN-D4": 2.9, "B2GP-PLYP-D3(BJ)": 3.19, "CCSD(T)": 3.1}, {"member": "e⁻ + SiHBr3 → SiBr3 + H⁻", "ωB97M-V": 2.99, "PBE0-D3(BJ)": 2.93, "r²SCAN-D4": 2.83, "B2GP-PLYP-D3(BJ)": 3.12, "CCSD(T)": 3.04}], "agreement": {"margin": 0.05, "all methods": {"on_each_member's_sign": {"agree": 4, "disagree": 0}, "on_each_pair's_order": {"agree": 4, "disagree": 0, "too_close_to_tell": 2}}, "PBE0-D3(BJ) against ωB97M-V": {"on_each_member's_sign": {"agree": 4, "disagree": 0}, "on_each_pair's_order": {"agree": 5, "disagree": 0, "too_close_to_tell": 1}, "mean_difference": -0.0475, "mean_absolute_difference_as_percent_of_the_mean_size": 1.5, "mean_absolute_difference_in_changes_between_members_as_percent_of_their_mean_size": 12.3}, "r²SCAN-D4 against ωB97M-V": {"on_each_member's_sign": {"agree": 4, "disagree": 0}, "on_each_pair's_order": {"agree": 5, "disagree": 0, "too_close_to_tell": 1}, "mean_difference": -0.143, "mean_absolute_difference_as_percent_of_the_mean_size": 4.6, "mean_absolute_difference_in_changes_between_members_as_percent_of_their_mean_size": 19.3}, "B2GP-PLYP-D3(BJ) against ωB97M-V": {"on_each_member's_sign": {"agree": 4, "disagree": 0}, "on_each_pair's_order": {"agree": 5, "disagree": 0, "too_close_to_tell": 1}, "mean_difference": 0.142, "mean_absolute_difference_as_percent_of_the_mean_size": 4.6, "mean_absolute_difference_in_changes_between_members_as_percent_of_their_mean_size": 12.3}, "CCSD(T) against ωB97M-V": {"on_each_member's_sign": {"agree": 4, "disagree": 0}, "on_each_pair's_order": {"agree": 4, "disagree": 0, "too_close_to_tell": 2}, "mean_difference": 0.0375, "mean_absolute_difference_as_percent_of_the_mean_size": 1.2, "mean_absolute_difference_in_changes_between_members_as_percent_of_their_mean_size": 22.8}}}, {"quantity": "the threshold at 0 K of dissociative ionisation, in eV", "methods_and_checks": ["A threshold is the least energy that an electron has to bring for the parts at rest, with no barrier or resonance calculated, and a negative one means that the step gives out energy. Single points in PySCF, in a triple-zeta basis with diffuse functions (quadruple zeta for CCSD(T)), on ωB97X-D3(BJ) structures, with a shared spin–orbit shift and, unless the value is vertical, zero-point energy. A member may never have been made. Each ion has the lowest form that any start reached. Other isomers weren't searched for, and may lie lower. The check that follows covers only the members that are marked as within it. On 16 measured thresholds of dissociative ionisation (of halomethanes, three hydrides and three carbonyls), ωB97M-V is off by a mean of 0.25 eV (2.1%), which passes the limit of 3% that was set beforehand, as do its trends."], "members": [{"member": "e⁻ + SiH4 → SiH3⁺ + H + 2 e⁻", "ωB97M-V": 11.89, "PBE0-D3(BJ)": 11.93, "r²SCAN-D4": 12.05, "B2GP-PLYP-D3(BJ)": 11.83, "CCSD(T)": 11.99}, {"member": "e⁻ + SiH3Br → SiH2Br⁺ + H + 2 e⁻", "ωB97M-V": 11.56, "PBE0-D3(BJ)": 11.53, "r²SCAN-D4": 11.6, "B2GP-PLYP-D3(BJ)": 11.5, "CCSD(T)": 11.63}, {"member": "e⁻ + SiH2Br2 → SiHBr2⁺ + H + 2 e⁻", "ωB97M-V": 11.37, "PBE0-D3(BJ)": 11.3, "r²SCAN-D4": 11.33, "B2GP-PLYP-D3(BJ)": 11.29, "CCSD(T)": 11.43}, {"member": "e⁻ + SiHBr3 → SiBr3⁺ + H + 2 e⁻", "ωB97M-V": 11.29, "PBE0-D3(BJ)": 11.2, "r²SCAN-D4": 11.22, "B2GP-PLYP-D3(BJ)": 11.19, "CCSD(T)": 11.34}], "agreement": {"margin": 0.05, "all methods": {"on_each_member's_sign": {"agree": 4, "disagree": 0}, "on_each_pair's_order": {"agree": 6, "disagree": 0}}, "PBE0-D3(BJ) against ωB97M-V": {"on_each_member's_sign": {"agree": 4, "disagree": 0}, "on_each_pair's_order": {"agree": 6, "disagree": 0}, "mean_difference": -0.0375, "mean_absolute_difference_as_percent_of_the_mean_size": 0.5, "mean_absolute_difference_in_changes_between_members_as_percent_of_their_mean_size": 21.6}, "r²SCAN-D4 against ωB97M-V": {"on_each_member's_sign": {"agree": 4, "disagree": 0}, "on_each_pair's_order": {"agree": 6, "disagree": 0}, "mean_difference": 0.0225, "mean_absolute_difference_as_percent_of_the_mean_size": 0.7, "mean_absolute_difference_in_changes_between_members_as_percent_of_their_mean_size": 38.7}, "B2GP-PLYP-D3(BJ) against ωB97M-V": {"on_each_member's_sign": {"agree": 4, "disagree": 0}, "on_each_pair's_order": {"agree": 6, "disagree": 0}, "mean_difference": -0.075, "mean_absolute_difference_as_percent_of_the_mean_size": 0.7, "mean_absolute_difference_in_changes_between_members_as_percent_of_their_mean_size": 7.0}, "CCSD(T) against ωB97M-V": {"on_each_member's_sign": {"agree": 4, "disagree": 0}, "on_each_pair's_order": {"agree": 6, "disagree": 0}, "mean_difference": 0.07, "mean_absolute_difference_as_percent_of_the_mean_size": 0.6, "mean_absolute_difference_in_changes_between_members_as_percent_of_their_mean_size": 8.0}}}, {"quantity": "the threshold at 0 K of dissociative attachment, with the electron on what remains, in eV", "methods_and_checks": ["A threshold is the least energy that an electron has to bring for the parts at rest, with no barrier or resonance calculated, and a negative one means that the step gives out energy. Single points in PySCF, in a triple-zeta basis with diffuse functions (quadruple zeta for CCSD(T)), on ωB97X-D3(BJ) structures, with a shared spin–orbit shift and, unless the value is vertical, zero-point energy. A member may never have been made. Each ion has the lowest form that any start reached. Other isomers weren't searched for, and may lie lower. Thresholds of attachment aren't checked against measurements."], "members": [{"member": "e⁻ + SiH4 → SiH3⁻ + H", "ωB97M-V": 2.47, "PBE0-D3(BJ)": 2.39, "r²SCAN-D4": 2.44, "B2GP-PLYP-D3(BJ)": 2.57, "CCSD(T)": 2.52}, {"member": "e⁻ + SiH3Br → SiH2Br⁻ + H", "ωB97M-V": 1.8, "PBE0-D3(BJ)": 1.76, "r²SCAN-D4": 1.83, "B2GP-PLYP-D3(BJ)": 1.88, "CCSD(T)": 1.86}, {"member": "e⁻ + SiH2Br2 → SiHBr2⁻ + H", "ωB97M-V": 1.18, "PBE0-D3(BJ)": 1.15, "r²SCAN-D4": 1.23, "B2GP-PLYP-D3(BJ)": 1.23, "CCSD(T)": 1.24}, {"member": "e⁻ + SiHBr3 → SiBr3⁻ + H", "ωB97M-V": 0.55, "PBE0-D3(BJ)": 0.53, "r²SCAN-D4": 0.61, "B2GP-PLYP-D3(BJ)": 0.58, "CCSD(T)": 0.64}], "agreement": {"margin": 0.05, "all methods": {"on_each_member's_sign": {"agree": 4, "disagree": 0}, "on_each_pair's_order": {"agree": 6, "disagree": 0}}, "PBE0-D3(BJ) against ωB97M-V": {"on_each_member's_sign": {"agree": 4, "disagree": 0}, "on_each_pair's_order": {"agree": 6, "disagree": 0}, "mean_difference": -0.0425, "mean_absolute_difference_as_percent_of_the_mean_size": 2.8, "mean_absolute_difference_in_changes_between_members_as_percent_of_their_mean_size": 3.0}, "r²SCAN-D4 against ωB97M-V": {"on_each_member's_sign": {"agree": 4, "disagree": 0}, "on_each_pair's_order": {"agree": 6, "disagree": 0}, "mean_difference": 0.0275, "mean_absolute_difference_as_percent_of_the_mean_size": 2.8, "mean_absolute_difference_in_changes_between_members_as_percent_of_their_mean_size": 4.5}, "B2GP-PLYP-D3(BJ) against ωB97M-V": {"on_each_member's_sign": {"agree": 4, "disagree": 0}, "on_each_pair's_order": {"agree": 6, "disagree": 0}, "mean_difference": 0.065, "mean_absolute_difference_as_percent_of_the_mean_size": 4.3, "mean_absolute_difference_in_changes_between_members_as_percent_of_their_mean_size": 3.8}, "CCSD(T) against ωB97M-V": {"on_each_member's_sign": {"agree": 4, "disagree": 0}, "on_each_pair's_order": {"agree": 6, "disagree": 0}, "mean_difference": 0.065, "mean_absolute_difference_as_percent_of_the_mean_size": 4.3, "mean_absolute_difference_in_changes_between_members_as_percent_of_their_mean_size": 1.9}}}]}